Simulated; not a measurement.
{"formula": "La4MgAg5", "space_group": "P4/mmm", "property": "Bader charges", "method": {"name": "r²SCAN, with Bader's analysis of the density", "program": "our DFT code", "known_error": "In our tests on over 100 crystals, our DFT code's and VASP's mean charges of an element differed by 0.01 e in the median, and by about 0.3 e at most, in perchlorates, where our DFT code's match a calculation with all the electrons."}, "notes": ["Sites are numbered by element in the order of the structure's list, and are given only where an element's atoms differ by 0.05 e or more.", "A Bader charge is not an oxidation state: in a salt it's usually smaller, and in an alloy it also counts how the atoms share the space.", "Our own script averages the atoms' charges, and gives any maximum of the density on a bond between two like atoms of a non-metal or metalloid to those atoms.", "Electrons between the atoms, as in an electride, count as an atom's unless the density has a maximum there."], "structure": {"cell": {"a": 3.692, "c": 18.99}, "sites": [["La", "2g", 0, 0, 0.1858], ["La", "2g", 0, 0, 0.3954], ["Mg", "1a", 0, 0, 0], ["Ag", "1d", 0.5, 0.5, 0.5], ["Ag", "2h", 0.5, 0.5, 0.0773], ["Ag", "2h", 0.5, 0.5, 0.2906]], "relaxed_in": "r²SCAN", "starting_structure": "a calculated one from the Alexandria database"}, "values": {"mean_charges_e": {"La": 1.28, "Mg": 1.43, "Ag": -1.31}, "charges_of_unlike_sites_e": {"Ag1": -1.29, "Ag2": -1.36, "Ag3": -1.28}, "mean_basin_volumes_Å3": {"La": 24.7, "Mg": 8.2, "Ag": 30.4}}, "ground_state": {"method": "r²SCAN", "program": "our DFT code", "energy_above_hull_meV_per_atom": 60, "magnetic_order": "none"}, "run_times": {"this_property": ["Our DFT code, r²SCAN single point with Bader charges (10 atoms, 392 k-points): 48 s on 4 vCPUs (AMD EPYC)."]}}